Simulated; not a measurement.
{"material": "amorphous Ta₀.₉Si₀.₁O₂.₄₅ on Si", "family": "amorphous insulators on silicon, germanium and other cubic channels", "design": {"channel": "Si", "host": "Ta", "guest": "Si", "share": 0.1, "nitrogen": 0}, "what": "one cell of amorphous Ta₀.₉Si₀.₁O₂.₄₅", "formula": "Ta26O71Si3", "method": "Quenched from the melt with the learned potential PET-MAD, which also gave the vibrations, and relaxed with its cell in r²SCAN (our DFT code). The gap with vibrations is from one snapshot, so its difference from the gap at rest is noisy. A gap is at Γ. It passes over one filled level for every 20 anions, and up to as many empty ones that are spread over fewer than ten atoms. The optical permittivity is from r²SCAN in VASP.", "check_against_measurements": {"summary": "This method failed its check, against internal photoemission from one group on 12 channels and photoemission from seven groups on silicon. Between channels, a change in the insulator's conduction edge over the channel's valence edge was 0.68 eV off (root mean square), where 0.5 was allowed and predicting no change gives 0.70. A change of insulator was 0.69 eV off for electrons, against 0.64, and 0.87 for holes, against 0.92. Without silica, both were about twice as far off as predicting no change. Against internal photoemission, the conduction edges of insulators other than silica lay 0.5 eV too low on silicon, on average, and 0.5 eV too high on germanium. Barriers for holes were 0.7 eV too high on average, and Al₂O₃'s and HfO₂'s on silicon 0.9 to 2.3 eV too high. Nine of the alloy channels weren't compared, SiGe among them. The channel's gap, which the barrier for electrons subtracts, is unchecked, as are the density, the permittivity and the bonds.", "properties": {}}, "caveats": ["By our own rule, a cell is partly crystallised if its cations' strongest Bragg peak is over half a perfect crystal's. Glassy ones have 0.15 to 0.4 of it, and some lie between.", "The hybrid's gaps of these glasses can miss those of real films by about 2 eV either way. Silica's is 9.9 eV against a measured 8.9 (Afanas'ev and Stesmans, 2000)."], "quench_ps": 13.8, "partly_crystallised": false, "density_g_cm3": 6.158, "optical_permittivity_zz": 3.654, "gap_ev": {"r2scan": 4.129, "hse06": 5.205, "dielectric_dependent_pbe0": 6.194, "dielectric_dependent_pbe0_with_vibrations": 5.875}, "cations": {"Si": {"anions_around": 4.0, "median_bond_angstrom": 1.63}, "Ta": {"anions_around": 5.462, "median_bond_angstrom": 1.947}}, "largest_force_left_ev_angstrom": 0.049, "structure_from_learned_potential": {"lattice_angstrom": [[11.634, 0.0, 0.0], [0.0, 11.634, 0.0], [0.0, 0.0, 11.634]], "sites_fractional": [["O", 0.1217, 0.3746, 0.6232], ["Ta", 0.1981, 0.7306, 0.7068], ["O", 0.8759, 0.5572, 0.7434], ["O", 0.535, 0.661, 0.983], ["Ta", 0.2236, 0.3574, 0.3119], ["O", 0.9454, 0.0405, 0.0862], ["O", 0.3419, 0.2822, 0.6667], ["Ta", 0.9934, 0.4362, 0.1608], ["O", 0.1745, 0.7056, 0.1696], ["O", 0.9385, 0.833, 0.919], ["Ta", 0.0102, 0.4994, 0.6569], ["O", 0.8965, 0.4396, 0.0122], ["O", 0.271, 0.3933, 0.4555], ["O", 0.4646, 0.0285, 0.5717], ["O", 0.4871, 0.21, 0.0499], ["Ta", 0.4106, 0.5761, 0.889], ["Ta", 0.0556, 0.1395, 0.4315], ["Ta", 0.8561, 0.9489, 0.9969], ["O", 0.3189, 0.6063, 0.0178], ["Ta", 0.5546, 0.0968, 0.45], ["O", 0.2489, 0.0753, 0.7058], ["O", 0.4586, 0.2217, 0.4816], ["O", 0.7755, 0.8971, 0.1227], ["Si", 0.7789, 0.5141, 0.9996], ["O", 0.3283, 0.2519, 0.2338], ["O", 0.9111, 0.0169, 0.7598], ["O", 0.816, 0.238, 0.6789], ["O", 0.0241, 0.4111, 0.8092], ["O", 0.6403, 0.7374, 0.2633], ["O", 0.9205, 0.2226, 0.4557], ["O", 0.0465, 0.0895, 0.5942], ["O", 0.4783, 0.5451, 0.1955], ["Ta", 0.4438, 0.1498, 0.1944], ["O", 0.5403, 0.5752, 0.7699], ["O", 0.7857, 0.6725, 0.4389], ["O", 0.4124, 0.0584, 0.3403], ["O", 0.0791, 0.1678, 0.8516], ["O", 0.6046, 0.6643, 0.5403], ["O", 0.7286, 0.3446, 0.3771], ["O", 0.273, 0.7647, 0.56], ["Ta", 0.5826, 0.3239, 0.9715], ["Ta", 0.0049, 0.2998, 0.9158], ["Si", 0.3296, 0.7541, 0.433], ["O", 0.0631, 0.6707, 0.7958], ["O", 0.0104, 0.0135, 0.3458], ["O", 0.0787, 0.4433, 0.2962], ["O", 0.033, 0.7156, 0.3481], ["O", 0.6925, 0.4397, 0.9225], ["Ta", 0.9241, 0.745, 0.4624], ["Ta", 0.5797, 0.6473, 0.1379], ["O", 0.3041, 0.6415, 0.3573], ["O", 0.9869, 0.6483, 0.5716], ["O", 0.2682, 0.4698, 0.2002], ["O", 0.6925, 0.1607, 0.4978], ["O", 0.1156, 0.2316, 0.3141], ["O", 0.8032, 0.104, 0.2592], ["O", 0.6179, 0.2318, 0.8417], ["Ta", 0.4398, 0.9, 0.2807], ["Ta", 0.7914, 0.3069, 0.5315], ["O", 0.8221, 0.8632, 0.3543], ["O", 0.9766, 0.6015, 0.1577], ["O", 0.8848, 0.3337, 0.2141], ["Si", 0.0421, 0.7161, 0.2074], ["O", 0.1299, 0.882, 0.7353], ["O", 0.2232, 0.1349, 0.4798], ["O", 0.3203, 0.7073, 0.8004], ["O", 0.4709, 0.7791, 0.4218], ["Ta", 0.2772, 0.4283, 0.6325], ["O", 0.3197, 0.4801, 0.7848], ["O", 0.818, 0.6386, 0.9503], ["O", 0.7124, 0.551, 0.1177], ["O", 0.6783, 0.305, 0.1076], ["O", 0.2957, 0.8664, 0.3517], ["O", 0.9867, 0.838, 0.1749], ["Ta", 0.0917, 0.0436, 0.7357], ["O", 0.0828, 0.3429, 0.0581], ["O", 0.432, 0.9935, 0.1414], ["Ta", 0.8872, 0.9578, 0.243], ["O", 0.698, 0.8833, 0.5418], ["Ta", 0.5676, 0.5338, 0.6199], ["O", 0.4295, 0.7603, 0.1811], ["O", 0.861, 0.232, 0.9075], ["O", 0.4647, 0.4286, 0.9528], ["O", 0.669, 0.4095, 0.5945], ["O", 0.7427, 0.034, 0.9231], ["Ta", 0.3149, 0.6229, 0.1869], ["Ta", 0.7536, 0.151, 0.8029], ["Ta", 0.3423, 0.1426, 0.5828], ["Ta", 0.7435, 0.2534, 0.2472], ["O", 0.6948, 0.0374, 0.7014], ["Ta", 0.9027, 0.6948, 0.8269], ["O", 0.7959, 0.7887, 0.7427], ["O", 0.9076, 0.4253, 0.5574], ["O", 0.4209, 0.5018, 0.5722], ["O", 0.5829, 0.1807, 0.2779], ["O", 0.5879, 0.9415, 0.3569], ["Ta", 0.6496, 0.7795, 0.4226], ["O", 0.1759, 0.5751, 0.6393], ["Ta", 0.806, 0.9242, 0.659], ["O", 0.9293, 0.8807, 0.5577]]}, "structure_after_r2scan": {"lattice_angstrom": [[11.672, 0.313, -0.054], [0.313, 11.6, -0.353], [-0.054, -0.353, 11.818]], "sites_fractional": [["O", 0.1187, 0.3802, 0.6142], ["Ta", 0.1934, 0.7334, 0.7011], ["O", 0.8647, 0.5629, 0.7359], ["O", 0.5166, 0.6624, 0.9846], ["Ta", 0.2298, 0.3494, 0.3063], ["O", 0.9599, 0.04, 0.0844], ["O", 0.3355, 0.2868, 0.6682], ["Ta", 0.9838, 0.4398, 0.1596], ["O", 0.1618, 0.6774, 0.1714], ["O", 0.9478, 0.82, 0.9316], ["Ta", 0.0033, 0.5091, 0.6493], ["O", 0.8902, 0.4457, 0.0084], ["O", 0.2723, 0.3916, 0.4498], ["O", 0.4781, 0.0371, 0.5775], ["O", 0.4944, 0.203, 0.0549], ["Ta", 0.3962, 0.5715, 0.8882], ["Ta", 0.0645, 0.1428, 0.435], ["Ta", 0.8661, 0.9507, 0.9996], ["O", 0.3096, 0.5959, 0.0195], ["Ta", 0.5563, 0.1016, 0.4523], ["O", 0.2576, 0.0723, 0.704], ["O", 0.4516, 0.2235, 0.4861], ["O", 0.7847, 0.9139, 0.123], ["Si", 0.7688, 0.5218, 0.0004], ["O", 0.3275, 0.2263, 0.2321], ["O", 0.9237, 0.0199, 0.7611], ["O", 0.8153, 0.2377, 0.681], ["O", 0.0198, 0.4225, 0.8027], ["O", 0.6025, 0.7688, 0.2622], ["O", 0.9196, 0.2158, 0.4607], ["O", 0.0534, 0.0913, 0.5944], ["O", 0.4839, 0.5434, 0.187], ["Ta", 0.4587, 0.134, 0.1906], ["O", 0.5286, 0.572, 0.7758], ["O", 0.7738, 0.6732, 0.3869], ["O", 0.4291, 0.0524, 0.3388], ["O", 0.084, 0.1808, 0.8439], ["O", 0.6158, 0.6543, 0.5508], ["O", 0.7249, 0.3495, 0.3867], ["O", 0.2714, 0.7676, 0.5617], ["Ta", 0.577, 0.3219, 0.9788], ["Ta", 0.0015, 0.3167, 0.9074], ["Si", 0.327, 0.7561, 0.4354], ["O", 0.0491, 0.6706, 0.769], ["O", 0.0314, 0.0201, 0.3376], ["O", 0.089, 0.4462, 0.2774], ["O", 0.0241, 0.7158, 0.3502], ["O", 0.6804, 0.438, 0.9368], ["Ta", 0.9048, 0.7494, 0.4531], ["Ta", 0.5645, 0.6569, 0.1343], ["O", 0.2964, 0.6452, 0.3547], ["O", 0.9577, 0.6355, 0.5492], ["O", 0.2903, 0.4536, 0.2055], ["O", 0.6944, 0.1634, 0.4966], ["O", 0.1141, 0.2401, 0.3274], ["O", 0.8154, 0.1186, 0.2557], ["O", 0.6216, 0.2268, 0.8486], ["Ta", 0.4547, 0.8868, 0.2897], ["Ta", 0.7901, 0.3029, 0.5379], ["O", 0.8484, 0.8838, 0.3542], ["O", 0.9564, 0.6046, 0.1631], ["O", 0.8769, 0.3469, 0.2159], ["Si", 0.0334, 0.7104, 0.2119], ["O", 0.1325, 0.887, 0.7418], ["O", 0.2302, 0.1286, 0.4823], ["O", 0.3066, 0.7064, 0.8033], ["O", 0.4686, 0.7589, 0.4308], ["Ta", 0.2724, 0.432, 0.6226], ["O", 0.3071, 0.4851, 0.778], ["O", 0.7999, 0.6391, 0.9419], ["O", 0.7104, 0.5725, 0.1192], ["O", 0.6667, 0.3171, 0.1196], ["O", 0.3086, 0.8731, 0.3632], ["O", 0.9942, 0.8365, 0.174], ["Ta", 0.1014, 0.0514, 0.7334], ["O", 0.0778, 0.3481, 0.0509], ["O", 0.4642, 0.9716, 0.1494], ["Ta", 0.9023, 0.968, 0.2429], ["O", 0.7412, 0.8392, 0.5398], ["Ta", 0.5609, 0.5323, 0.6266], ["O", 0.4068, 0.7532, 0.1825], ["O", 0.8649, 0.2386, 0.9007], ["O", 0.4549, 0.4208, 0.9432], ["O", 0.6595, 0.4022, 0.6054], ["O", 0.7581, 0.038, 0.9166], ["Ta", 0.3115, 0.6112, 0.1895], ["Ta", 0.7624, 0.1513, 0.8016], ["Ta", 0.3453, 0.1419, 0.5885], ["Ta", 0.7415, 0.2649, 0.251], ["O", 0.7119, 0.0371, 0.6858], ["Ta", 0.894, 0.6939, 0.8311], ["O", 0.7995, 0.8035, 0.7577], ["O", 0.8991, 0.4205, 0.5629], ["O", 0.416, 0.5052, 0.5733], ["O", 0.5891, 0.177, 0.2793], ["O", 0.5901, 0.9296, 0.3977], ["Ta", 0.6404, 0.7635, 0.435], ["O", 0.1702, 0.5804, 0.621], ["Ta", 0.8292, 0.9213, 0.6634], ["O", 0.9518, 0.8724, 0.5631]]}, "run_times": ["r²SCAN and HSE06 on the channel's crystal in our DFT code (8 atoms): 26 s on 16 vCPUs (Intel Xeon).", "melt, quench and vibrations of the glass with PET-MAD, 6 runs (100 atoms): 1,555 to 1,980 s each on 4 vCPUs (AMD EPYC).", "r²SCAN relaxation of the glass in our DFT code, 6 runs (100 atoms): 198 to 371 s each on 16 vCPUs (AMD EPYC, Intel Xeon).", "levels of the glass in our DFT code, once with HSE06 and twice with dielectric-dependent PBE0, 6 runs (100 atoms): 230 to 503 s each on 16 vCPUs (AMD EPYC, Intel Xeon).", "melt and quench of the insulator on the channel with PET-MAD, 10 runs (211 atoms): 516 to 1,146 s each on 16 vCPUs (AMD EPYC, Intel Xeon).", "r²SCAN relaxation of the stack in our DFT code, 10 runs (211 atoms): 129 to 373 s each on 16 vCPUs (AMD EPYC, Intel Xeon)."]}